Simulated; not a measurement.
{"material": "amorphous SiO₂/largely crystalline HfO₂ with an oxide layer of 75% Po and 25% Dy", "family": "dipole layers between amorphous silica and largely crystalline hafnia", "design": {"dopant": "Dy", "codopant": "Po", "share": 75}, "added_cations_1e14_per_cm2": {"Dy": 1.81, "Po": 5.44}, "method": "Learned potentials made this structure. NEP89 quenched the two films, and PET-MAD relaxed them, and then, with every mass set to 25 u, melted the middle of the stack at 5000 K, held it at 3200 K for 4.5 ps, cooled it to 1400 K in 9 ps and then to 100 K, and relaxed it. r²SCAN in our DFT code at 500 eV (PAW, Γ point, dipole correction) then relaxed it for up to 12 steps, towards 0.12 eV/Å. Atoms tagged 0 stayed where the potentials put them, and those tagged 2 moved as one body. The undoped stacks' and crystalline oxides' values were calculated beforehand in our DFT code, with the same PAW files. A threshold shift is the vacuum step of a blank, which is the same stack with a layer of HfO₂, less this stack's. The learned potential is poor for open 4f shells, so it melted Y in place of Dy, and only the DFT relaxation tells the two apart. There Dy is trivalent, with its 4f electrons held in the core, so their levels are left out of the gap.", "check_against_measurements": "This method missed its check: for six elements, differences between mean shifts were 0.32 V off, where 0.25 was allowed and predicting no change gives 0.44. That supports a large change's direction, and not its size. The other quantities are unchecked. Measured with Dy alone, in other stacks: about −0.25 V from a 1 nm cap, of which an unknown share reached the interface (Van Elshocht et al., Journal of Vacuum Science and Technology B 27, 209, 2009). No measured shift was compared for Po.", "limits": "There is no silicon channel, gate metal or fixed charge, and the layer was put at the interface by hand. The potentials have no explicit long-range electrostatics. PET-MAD's energies favour large dipoles more than r²SCAN's do, so it probably exaggerates differences between layers. The slab's free faces can set its gap. The melt's height is fixed by an assumed volume for each oxide, which the added thickness mostly repeats.", "note": "This is one small glass. Its step scatters from glass to glass by 0.6 to 1.2 V, depending on the layer, so only the mean of many is a prediction. A state's shares are as our DFT code divides it among the atoms, and another division would give other shares.", "caution": "Some of these results are doubtful; see the notes after them.", "zero_of_the_shifts": "The blank only adds HfO₂ to HfO₂, which should shift nothing, yet its vacuum step lies 0.26 ± 0.05 V from that of the stack with no layer, for an unknown cause. So the zero of these shifts is unsure by about that much, and those from the blank were mostly more negative than the measured ones.", "threshold_shift_of_all_cells_V": {"mean": -0.756, "standard_error": 0.068, "cells": 127, "mean_from_the_stack_with_no_layer": -0.495}, "r2SCAN": {"vacuum_step_hafnia_less_silica_eV": -0.76, "slab_gap_eV": 2.601, "highest_filled_state_shares": {"O": 0.95, "Si": 0.0, "Hf": 0.05, "Po": 0.0, "Dy": 0.0}, "lowest_empty_state_shares": {"O": 0.43, "Si": 0.05, "Hf": 0.0, "Po": 0.52, "Dy": 0.0}, "threshold_shift_V": -1.145, "largest_force_left_eV_per_angstrom": 0.145, "dopants": {"Dy": {"effective_coordination_number": 6.38, "oxygen_bond_angstrom": 2.323, "share_of_its_oxygens_on_Si": 0.46, "share_of_its_oxygens_on_Hf": 0.46}, "Po": {"effective_coordination_number": 3.7, "oxygen_bond_angstrom": 2.08, "share_of_its_oxygens_on_Si": 0.3, "share_of_its_oxygens_on_Hf": 0.57}}, "Si_O_Si_bridges": 42, "oxygens_on_one_Si": 12, "O_O_bonds": 0}, "structure_from_the_learned_potentials": {"cell_angstrom": [10.5, 10.5, 30.0], "elements": "O O O O O Si O Si O O O O Si O Si O Si O Si O O O O Si O Si Si Si O Si O O O Si O Si Si O Si Si O O Si O O Si O Si O O O O O O O Si Si O O O O Si O O O O O O Si O O Si O Hf O O O O Hf Hf O O Hf O O Hf O O Hf O Hf O O O O O Hf O Hf O O O O O O O Hf O O O Hf Hf Hf O O Hf O Hf Hf O O O Hf Hf Hf O O O O O O Hf Hf Hf O O Hf O O O O O O Hf O O O O O Po O Dy O O Po O Dy O Po O Po Po Po O O O O", "tags": "00010111010101100110000000010110111000000010110111001100010111111011110112222121121122112121222212112222122121122112121222111122211211121111121211111111111111111111111", "positions_angstrom": [[1.98, 3.914, 8.136], [7.871, 2.614, 8.253], [5.545, 5.747, 6.758], [4.928, 8.156, 10.438], [4.013, 0.08, 6.177], [3.556, 4.294, 13.964], [3.2, 3.269, 10.555], [2.014, 3.897, 11.501], [9.98, 6.447, 5.376], [1.302, 2.869, 12.449], [4.756, 4.007, 8.525], [7.082, 9.567, 10.044], [0.583, 4.335, 8.865], [8.031, 7.456, 11.202], [2.928, 9.164, 12.194], [0.914, 9.46, 9.115], [7.845, 2.907, 6.638], [1.284, 8.049, 15.193], [1.878, 0.129, 9.733], [8.814, 4.104, 6.117], [8.344, 1.584, 5.803], [6.611, 7.559, 8.435], [1.002, 4.284, 5.722], [5.262, 9.753, 6.794], [1.362, 9.98, 6.601], [8.335, 0.04, 6.325], [10.143, 5.045, 6.216], [9.836, 0.874, 11.409], [5.351, 8.254, 6.17], [4.179, 6.948, 11.161], [3.179, 0.098, 15.621], [2.798, 0.661, 8.429], [8.463, 7.882, 17.117], [7.868, 9.091, 11.381], [5.648, 0.844, 14.101], [9.176, 7.733, 6.014], [5.084, 4.227, 6.956], [10.095, 8.07, 7.311], [2.203, 3.553, 6.548], [0.196, 9.522, 7.666], [6.27, 3.27, 6.388], [4.989, 9.603, 8.381], [5.768, 9.791, 13.722], [9.394, 0.018, 7.58], [0.759, 0.973, 10.587], [4.372, 4.262, 10.036], [2.123, 1.965, 6.242], [0.402, 8.492, 13.887], [8.705, 1.837, 10.73], [3.82, 5.794, 10.105], [6.756, 10.362, 6.665], [8.835, 9.25, 5.396], [2.839, 7.606, 11.786], [1.559, 9.518, 13.069], [10.26, 2.956, 9.038], [2.582, 0.539, 6.83], [6.294, 7.138, 6.887], [2.912, 10.134, 10.892], [7.734, 7.048, 6.206], [3.276, 2.776, 14.555], [8.474, 4.491, 10.182], [5.928, 5.015, 12.414], [5.174, 4.354, 13.705], [2.859, 4.83, 12.587], [10.009, 1.184, 12.995], [10.331, 5.324, 7.818], [5.646, 4.161, 11.059], [1.017, 4.768, 10.431], [8.734, 2.998, 9.589], [4.267, 9.377, 13.088], [3.7, 4.014, 6.139], [5.922, 8.717, 9.335], [8.412, 4.921, 17.403], [1.796, 7.318, 23.097], [5.294, 0.635, 24.624], [0.046, 0.949, 22.798], [5.293, 3.442, 24.562], [4.052, 2.211, 17.7], [8.797, 2.068, 23.092], [5.186, 6.169, 18.424], [6.289, 2.928, 15.949], [1.794, 0.636, 24.619], [10.492, 8.856, 20.489], [8.763, 2.25, 20.964], [5.297, 8.696, 24.57], [5.297, 7.32, 23.101], [8.761, 4.765, 20.068], [1.728, 10.049, 20.7], [3.547, 9.984, 24.196], [1.586, 2.249, 20.888], [0.048, 9.986, 24.194], [8.577, 0.118, 17.076], [3.545, 0.95, 22.804], [8.796, 5.883, 24.622], [5.291, 5.882, 24.624], [7.05, 8.728, 22.619], [6.792, 9.096, 17.018], [0.046, 6.202, 22.802], [3.484, 8.761, 20.548], [6.807, 10.042, 19.058], [1.794, 5.882, 24.617], [3.545, 6.203, 22.802], [1.792, 3.443, 24.557], [7.045, 6.203, 22.809], [10.437, 7.527, 18.866], [3.539, 3.472, 22.607], [0.043, 4.732, 24.186], [7.227, 2.243, 18.811], [0.045, 8.723, 22.616], [5.038, 8.179, 17.447], [8.763, 0.913, 19.033], [3.542, 4.732, 24.188], [5.294, 2.068, 23.095], [1.13, 4.966, 19.908], [5.333, 8.074, 21.057], [7.047, 9.986, 24.2], [5.841, 4.83, 19.687], [1.794, 2.067, 23.088], [7.174, 8.685, 20.526], [1.799, 8.694, 24.565], [8.794, 3.444, 24.56], [0.041, 3.474, 22.603], [1.789, 6.513, 18.951], [8.717, 6.355, 18.692], [10.402, 3.571, 20.486], [2.114, 8.503, 17.639], [7.044, 3.477, 22.609], [7.046, 0.953, 22.81], [8.797, 8.695, 24.574], [0.849, 5.693, 17.199], [3.277, 5.26, 17.972], [7.044, 4.733, 24.193], [7.021, 3.48, 20.45], [5.366, 1.236, 18.884], [8.829, 7.509, 20.915], [8.8, 0.636, 24.621], [4.792, 1.639, 15.787], [3.649, 7.116, 19.441], [0.326, 1.161, 15.612], [5.53, 2.098, 20.813], [6.131, 8.955, 15.07], [3.554, 8.726, 22.614], [6.945, 7.232, 19.063], [8.797, 7.322, 23.102], [8.995, 3.181, 15.213], [8.819, 10.053, 20.571], [0.109, 10.198, 18.783], [1.686, 7.58, 20.897], [10.384, 7.311, 12.933], [7.359, 4.604, 15.708], [9.748, 9.348, 14.616], [10.352, 8.974, 16.832], [5.242, 6.467, 12.276], [5.8, 5.583, 16.676], [2.099, 4.23, 16.722], [9.291, 9.835, 11.359], [1.617, 1.275, 13.913], [6.95, 9.472, 12.648], [1.794, 1.028, 19.257], [2.996, 5.252, 15.166], [3.349, 8.569, 16.035], [8.905, 1.18, 14.984], [9.149, 5.868, 11.762], [5.765, 0.393, 16.974], [7.501, 5.145, 12.806], [10.386, 2.259, 18.888], [3.977, 10.434, 19.555]]}, "structure_after_r2SCAN": {"cell_angstrom": [10.5, 10.5, 30.0], "elements": "O O O O O Si O Si O O O O Si O Si O Si O Si O O O O Si O Si Si Si O Si O O O Si O Si Si O Si Si O O Si O O Si O Si O O O O O O O Si Si O O O O Si O O O O O O Si O O Si O Hf O O O O Hf Hf O O Hf O O Hf O O Hf O Hf O O O O O Hf O Hf O O O O O O O Hf O O O Hf Hf Hf O O Hf O Hf Hf O O O Hf Hf Hf O O O O O O Hf Hf Hf O O Hf O O O O O O Hf O O O O O Po O Dy O O Po O Dy O Po O Po Po Po O O O O", "tags": "00010111010101100110000000010110111000000010110111001100010111111011110112222121121122112121222212112222122121122112121222111122211211121111121211111111111111111111111", "positions_angstrom": [[1.98, 3.914, 8.136], [7.871, 2.614, 8.253], [5.545, 5.747, 6.758], [4.954, 8.165, 10.447], [4.013, 0.08, 6.177], [3.484, 4.318, 13.913], [3.151, 3.294, 10.54], [1.959, 3.929, 11.475], [9.98, 6.447, 5.376], [1.203, 2.923, 12.408], [4.756, 4.007, 8.525], [7.1, 9.588, 9.994], [0.583, 4.335, 8.865], [8.027, 7.462, 11.158], [2.89, 9.175, 12.163], [0.914, 9.46, 9.115], [7.845, 2.907, 6.638], [1.165, 8.091, 15.114], [1.869, 0.14, 9.724], [8.814, 4.104, 6.117], [8.344, 1.584, 5.803], [6.611, 7.559, 8.435], [1.002, 4.284, 5.722], [5.262, 9.753, 6.794], [1.362, 9.98, 6.601], [8.335, 0.04, 6.325], [10.143, 5.045, 6.216], [9.811, 0.878, 11.383], [5.351, 8.254, 6.17], [4.172, 6.964, 11.142], [3.028, 0.207, 15.426], [2.798, 0.661, 8.429], [8.321, 7.974, 16.986], [7.858, 9.1, 11.34], [5.614, 0.87, 14.004], [9.176, 7.733, 6.014], [5.084, 4.227, 6.956], [10.095, 8.07, 7.311], [2.203, 3.553, 6.548], [0.196, 9.522, 7.666], [6.27, 3.27, 6.388], [4.989, 9.603, 8.381], [5.729, 9.806, 13.659], [9.394, 0.018, 7.58], [0.749, 0.98, 10.578], [4.344, 4.269, 10.028], [2.123, 1.965, 6.242], [0.306, 8.478, 13.781], [8.68, 1.837, 10.704], [3.822, 5.812, 10.08], [6.756, 10.362, 6.665], [8.835, 9.25, 5.396], [2.821, 7.619, 11.744], [1.491, 9.513, 12.994], [10.26, 2.956, 9.038], [2.582, 0.539, 6.83], [6.294, 7.138, 6.887], [2.909, 10.151, 10.871], [7.734, 7.048, 6.206], [3.153, 2.803, 14.456], [8.46, 4.495, 10.161], [5.886, 5.006, 12.412], [5.107, 4.342, 13.683], [2.803, 4.872, 12.543], [9.938, 1.198, 12.96], [10.331, 5.324, 7.818], [5.608, 4.154, 11.059], [0.984, 4.816, 10.411], [8.729, 3.002, 9.578], [4.218, 9.38, 13.067], [3.7, 4.014, 6.139], [5.93, 8.724, 9.327], [8.287, 5.012, 17.385], [1.541, 7.433, 22.929], [5.039, 0.75, 24.456], [-0.209, 1.063, 22.63], [5.038, 3.557, 24.394], [3.855, 2.343, 17.501], [8.542, 2.183, 22.924], [4.973, 6.299, 18.272], [6.216, 2.955, 15.874], [1.539, 0.75, 24.452], [10.256, 8.965, 20.331], [8.521, 2.342, 20.78], [5.042, 8.81, 24.403], [5.042, 7.434, 22.933], [8.56, 4.893, 20.004], [1.468, 10.158, 20.555], [3.292, 10.098, 24.028], [1.354, 2.34, 20.712], [-0.207, 10.1, 24.026], [8.33, 0.228, 16.918], [3.29, 1.064, 22.636], [8.541, 5.998, 24.454], [5.036, 5.996, 24.456], [6.795, 8.842, 22.451], [6.61, 9.135, 16.973], [-0.209, 6.316, 22.634], [3.233, 8.889, 20.383], [6.59, 10.235, 18.954], [1.539, 5.996, 24.45], [3.29, 6.317, 22.634], [1.537, 3.557, 24.389], [6.79, 6.318, 22.641], [10.236, 7.607, 18.723], [3.284, 3.586, 22.439], [-0.212, 4.846, 24.019], [6.99, 2.395, 18.65], [-0.21, 8.837, 22.448], [4.789, 8.269, 17.294], [8.523, 1.049, 18.934], [3.287, 4.847, 24.02], [5.04, 2.182, 22.927], [0.92, 5.022, 19.69], [5.082, 8.211, 20.874], [6.792, 10.1, 24.032], [5.761, 5.089, 19.581], [1.54, 2.182, 22.92], [6.92, 8.847, 20.387], [1.544, 8.808, 24.398], [8.539, 3.558, 24.393], [-0.214, 3.588, 22.436], [1.573, 6.599, 18.804], [8.479, 6.51, 18.64], [10.176, 3.668, 20.323], [1.922, 8.745, 17.527], [6.789, 3.591, 22.441], [6.791, 1.068, 22.643], [8.542, 8.809, 24.406], [0.794, 5.855, 16.968], [3.14, 5.277, 17.92], [6.789, 4.848, 24.025], [6.81, 3.616, 20.3], [5.128, 1.373, 18.738], [8.553, 7.62, 20.715], [8.546, 0.751, 24.454], [4.687, 1.706, 15.637], [3.414, 7.253, 19.268], [0.182, 0.995, 15.593], [5.28, 2.259, 20.632], [6.08, 8.986, 15.007], [3.299, 8.84, 22.446], [6.707, 7.509, 18.81], [8.542, 7.436, 22.934], [8.939, 3.178, 15.268], [8.588, 10.169, 20.464], [-0.164, 10.304, 18.651], [1.448, 7.684, 20.731], [10.384, 7.236, 12.841], [7.273, 4.644, 15.696], [9.585, 9.286, 14.434], [10.178, 9.086, 16.669], [5.206, 6.462, 12.276], [5.692, 5.658, 16.575], [1.976, 4.317, 16.639], [9.29, 9.827, 11.325], [1.488, 1.273, 13.879], [6.904, 9.477, 12.579], [1.542, 1.112, 19.113], [2.949, 5.276, 15.119], [3.152, 8.704, 15.932], [8.76, 1.211, 14.961], [9.093, 5.867, 11.731], [5.503, 0.415, 16.863], [7.457, 5.146, 12.804], [10.146, 2.367, 18.719], [3.703, 10.591, 19.405]]}, "notes_on_the_results": {"known_limit": "Where our DFT code holds a lanthanide's 4f shell in the core, it uses pslibrary's PAW files with an added f projector. That projector was set by agreement with VASP, so a repeat in VASP isn't wholly independent. "}, "run_times": ["melt and quench of 2 cells with the learned potential PET-MAD, 64 runs (167 atoms): 2,096 to 4,806 s each on 4 vCPUs (AMD EPYC, Intel Xeon).", "r²SCAN relaxation in our DFT code, 128 runs (167 atoms): 538 to 2,374 s each on 16 vCPUs (AMD EPYC, Intel Xeon).", "HSE06 single point in our DFT code, 4 runs (167 atoms): 766 to 1,958 s each on 16 vCPUs (AMD EPYC, Intel Xeon)."]}